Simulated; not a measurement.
{"formula": "Y2Rh5ZnGa2", "space_group": "P4/mbm", "property": "orbital make-up of the electronic states", "method": {"name": "r²SCAN, with Löwdin's projections of the states", "program": "our DFT code", "known_error": "In our tests on 61 crystals, our DFT code and VASP agreed within 0.05 eV on a centre and 1 point on a share nine times in ten, but another choice of orbitals often changes a share by 10 to 60% of itself, and typically moves a centre by 0.1 eV, or by 0.3 for an early metal's d and 0.7 for a metal's p."}, "notes": ["Our DFT code projects the states on free atoms' orbitals, made orthogonal by Löwdin's method, and our own script averages over energy, so counts and shares are approximate.", "A shell's centre is the mean energy of the middle 80% of its filled states, over all its element's atoms, and its marks are the means around their 10% and 90% points. Its count includes its share of the bonds, so a formally empty shell has one too.", "In our tests against measurement (in arXiv:1505.05245 and arXiv:2007.11150), r²SCAN put the d states of Zn and Cd 1.6 to 3.2 eV too high.", "Energies are from the Fermi level, and states are counted down to −12 eV, or −17 for Y 4d, Zn 3d, Ga 4s and Ga 4p. A shell may have gaps between its marks, so its centre is a mean and needn't be a level. Weight in a distant band can pull a mark far out, and the centre too.", "Densities of states are of both spins, and are converged to about 5%, except beside narrow peaks and in dips. Those at the Fermi level are averaged over about 0.1 eV, so beside a steep edge they take in its tail.", "The rest of the states lies in shells that aren't named, such as most elements' outer s, or in no orbital, as between the atoms. Most metals' empty p shells aren't projected on, so their neighbours' counts and shares take in part of that weight.", "The d shell of Y is wide enough to take in part of the neighbours' states, so its weight in the filled states and at the Fermi level can be too high."], "structure": {"cell": {"a": 9.733, "c": 3.466}, "sites": [["Y", "4g", 0.1729, 0.6729, 0], ["Rh", "2c", 0, 0.5, 0.5], ["Rh", "8j", 0.066, 0.2016, 0.5], ["Zn", "2a", 0, 0, 0], ["Ga", "4g", 0.3733, 0.8733, 0]], "relaxed_in": "r²SCAN", "starting_structure": "a calculated one from the Alexandria database"}, "values": {"filled_shells": {"Y 4d": {"electrons_per_atom": 2.0, "centre_eV": -2.73, "lower_mark_eV": -5.9, "upper_mark_eV": -0.7}, "Rh 4d": {"electrons_per_atom": 8.5, "centre_eV": -2.27, "lower_mark_eV": -4.1, "upper_mark_eV": -0.8}, "Zn 3d": {"electrons_per_atom": 10.0, "centre_eV": -6.78, "lower_mark_eV": -6.9, "upper_mark_eV": -6.5}, "Ga 4s": {"electrons_per_atom": 1.1, "centre_eV": -7.38, "lower_mark_eV": -8.7, "upper_mark_eV": -3.5}, "Ga 4p": {"electrons_per_atom": 2.2, "centre_eV": -3.31, "lower_mark_eV": -5.4, "upper_mark_eV": -0.9}}, "states_at_the_fermi_level_per_eV_per_atom": 0.44, "mean_states_per_eV_per_atom_in_ranges_from_the_fermi_level": {"−1.5 to 0 eV": 0.94, "−0.3 to 0 eV": 0.51, "0 to 0.3 eV": 0.43, "0 to 1.5 eV": 0.39}, "shares_at_the_fermi_level_percent": {"Rh 4d": 52, "Y 4d": 15, "Ga 4p": 12, "Ga 4s": 2, "the rest": 19}, "states_at_the_fermi_level_per_eV_per_atom_of_its_element": {"Y 4d": 0.32, "Rh 4d": 0.45, "Zn 3d": 0.009, "Ga 4s": 0.041, "Ga 4p": 0.27}}, "ground_state": {"method": "r²SCAN", "program": "our DFT code", "energy_above_hull_meV_per_atom": 53, "magnetic_order": "none"}, "notes_on_the_results": {"notes": ["Within 1.5 eV of the Fermi level the density of states, per eV and atom and averaged over about 0.1 eV, is highest (1.51) at the lower end of that range. Within 1.5 eV of the Fermi level it is lowest (0.16) at +0.70 eV."]}, "run_times": {"this_property": ["Our DFT code, r²SCAN single point with density of states (20 atoms, 160 k-points, 931-point k-mesh for the density of states): 63 s on 16 vCPUs (Intel Xeon)."]}}